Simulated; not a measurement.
{"formula": "Y2Se3", "space_group": "Fddd", "property": "shifts of the vibrations at Γ with pressure", "method": {"name": "harmonic modes at Γ, from force constants by displacements in r²SCAN+rVV10, in cells with 2% less and more volume, with the shape and atoms relaxed", "program": "The DFT code, with our own scripts for the modes and their slopes", "known_error": "In our tests on 14 insulators without moments, half of 62 measured slopes, all under 10 cm⁻¹ per GPa, were met within 0.4, and nine in ten within 1.1."}, "notes": ["A Grüneisen parameter is −d ln ν/d ln V, and a slope is that times the frequency over the bulk modulus, both at zero pressure and 0 K.", "Under 50 cm⁻¹ neither a Grüneisen parameter nor a slope counts as a value, since a small error in the forces can change them much.", "In our tests, two codes' Grüneisen parameters differed by up to 0.15 for lines above 170 cm⁻¹, and mostly by up to 0.4 for those from 90 to 150, and none under 90 was compared. For a line near 90 cm⁻¹ that pressure softens fast, they were −5.9 and −4.4.", "Polar modes are taken at their transverse frequencies.", "The remaining notes are on the crystal's structure and ground state.", "The gap in r²SCAN+rVV10 is typically 20 to 30% too narrow, by our tests."], "values": {"highest_mode_slope_cm-1_per_GPa": 4.0, "highest_mode_gruneisen_parameter": 0.78, "least_gruneisen_parameter_of_modes_from_50_cm-1": 0.2, "modes": [{"frequency_cm-1": 44, "symmetry": "B2g", "allowed_in": "Raman", "gruneisen_parameter": null, "slope_cm-1_per_GPa": null, "kinetic_energy_and_motion": "Y 52%, Se 48%"}, {"frequency_cm-1": 65, "symmetry": "B3g", "allowed_in": "Raman", "gruneisen_parameter": 1.1, "slope_cm-1_per_GPa": 1.5, "kinetic_energy_and_motion": "Se 51%, Y 49%"}, {"frequency_cm-1": 72, "symmetry": "B3u", "allowed_in": "infrared", "gruneisen_parameter": 0.2, "slope_cm-1_per_GPa": 0.3, "kinetic_energy_and_motion": "Se 66%, Y 34%"}, {"frequency_cm-1": 75, "symmetry": "B3g", "allowed_in": "Raman", "gruneisen_parameter": 1.1, "slope_cm-1_per_GPa": 1.8, "kinetic_energy_and_motion": "Se 50%, Y 50%"}, {"frequency_cm-1": 76, "symmetry": "B2u", "allowed_in": "infrared", "gruneisen_parameter": 0.5, "slope_cm-1_per_GPa": 0.9, "kinetic_energy_and_motion": "Y 53%, Se 47%"}, {"frequency_cm-1": 81, "symmetry": "B1g", "allowed_in": "Raman", "gruneisen_parameter": 0.4, "slope_cm-1_per_GPa": 0.8, "kinetic_energy_and_motion": "Se 58%, Y 42%"}, {"frequency_cm-1": 92, "symmetry": "B2u", "allowed_in": "infrared", "gruneisen_parameter": 0.4, "slope_cm-1_per_GPa": 0.8, "kinetic_energy_and_motion": "Y 54%, Se 46%"}, {"frequency_cm-1": 94, "symmetry": "B2g", "allowed_in": "Raman", "gruneisen_parameter": 0.4, "slope_cm-1_per_GPa": 0.8, "kinetic_energy_and_motion": "Y 52%, Se 48%"}, {"frequency_cm-1": 94, "symmetry": "B3u", "allowed_in": "infrared", "gruneisen_parameter": 1.2, "slope_cm-1_per_GPa": 2.5, "kinetic_energy_and_motion": "Y 56%, Se 44%"}, {"frequency_cm-1": 96, "symmetry": "Ag", "allowed_in": "Raman", "gruneisen_parameter": 0.5, "slope_cm-1_per_GPa": 1.1, "kinetic_energy_and_motion": "Y 54%, Se 46%"}, {"frequency_cm-1": 96, "symmetry": "Au", "allowed_in": "neither Raman nor infrared", "gruneisen_parameter": 0.6, "slope_cm-1_per_GPa": 1.3, "kinetic_energy_and_motion": "Y 55%, Se 45%"}, {"frequency_cm-1": 98, "symmetry": "B1g", "allowed_in": "Raman", "gruneisen_parameter": 1.3, "slope_cm-1_per_GPa": 2.8, "kinetic_energy_and_motion": "Se 65%, Y 35%"}, {"frequency_cm-1": 101, "symmetry": "B2g", "allowed_in": "Raman", "gruneisen_parameter": 0.3, "slope_cm-1_per_GPa": 0.7, "kinetic_energy_and_motion": "Se 55%, Y 45%"}, {"frequency_cm-1": 104, "symmetry": "B3g", "allowed_in": "Raman", "gruneisen_parameter": 0.3, "slope_cm-1_per_GPa": 0.6, "kinetic_energy_and_motion": "Se 75%, Y 25%"}, {"frequency_cm-1": 114, "symmetry": "Au", "allowed_in": "neither Raman nor infrared", "gruneisen_parameter": 0.5, "slope_cm-1_per_GPa": 1.2, "kinetic_energy_and_motion": "Se 72%, Y 28%"}, {"frequency_cm-1": 115, "symmetry": "B2u", "allowed_in": "infrared", "gruneisen_parameter": 0.7, "slope_cm-1_per_GPa": 1.8, "kinetic_energy_and_motion": "Se 68%, Y 32%"}, {"frequency_cm-1": 117, "symmetry": "Ag", "allowed_in": "Raman", "gruneisen_parameter": 0.5, "slope_cm-1_per_GPa": 1.2, "kinetic_energy_and_motion": "Se 76%, Y 24%"}, {"frequency_cm-1": 119, "symmetry": "B2g", "allowed_in": "Raman", "gruneisen_parameter": 0.8, "slope_cm-1_per_GPa": 2.0, "kinetic_energy_and_motion": "Se 75%, Y 25%"}, {"frequency_cm-1": 122, "symmetry": "B1u", "allowed_in": "infrared", "gruneisen_parameter": 0.7, "slope_cm-1_per_GPa": 1.9, "kinetic_energy_and_motion": "Se 78%, Y 22%"}, {"frequency_cm-1": 132, "symmetry": "B3u", "allowed_in": "infrared", "gruneisen_parameter": 1.5, "slope_cm-1_per_GPa": 4.3, "kinetic_energy_and_motion": "Y 56%, Se 44%"}, {"frequency_cm-1": 133, "symmetry": "B3g", "allowed_in": "Raman", "gruneisen_parameter": 1.4, "slope_cm-1_per_GPa": 4.1, "kinetic_energy_and_motion": "Y 50%, Se 50%"}, {"frequency_cm-1": 133, "symmetry": "B1u", "allowed_in": "infrared", "gruneisen_parameter": 0.8, "slope_cm-1_per_GPa": 2.4, "kinetic_energy_and_motion": "Se 96%"}, {"frequency_cm-1": 136, "symmetry": "B1g", "allowed_in": "Raman", "gruneisen_parameter": 0.5, "slope_cm-1_per_GPa": 1.4, "kinetic_energy_and_motion": "Se 95%"}, {"frequency_cm-1": 137, "symmetry": "Au", "allowed_in": "neither Raman nor infrared", "gruneisen_parameter": 0.6, "slope_cm-1_per_GPa": 1.9, "kinetic_energy_and_motion": "Se 91%"}, {"frequency_cm-1": 140, "symmetry": "B3g", "allowed_in": "Raman", "gruneisen_parameter": 1.1, "slope_cm-1_per_GPa": 3.5, "kinetic_energy_and_motion": "Se 55%, Y 45%; stretches Y–Se"}, {"frequency_cm-1": 140, "symmetry": "B2u", "allowed_in": "infrared", "gruneisen_parameter": 0.7, "slope_cm-1_per_GPa": 2.2, "kinetic_energy_and_motion": "Se 89%"}, {"frequency_cm-1": 141, "symmetry": "B3u", "allowed_in": "infrared", "gruneisen_parameter": 1.0, "slope_cm-1_per_GPa": 3.0, "kinetic_energy_and_motion": "Se 72%, Y 28%"}, {"frequency_cm-1": 142, "symmetry": "B2g", "allowed_in": "Raman", "gruneisen_parameter": 0.9, "slope_cm-1_per_GPa": 2.9, "kinetic_energy_and_motion": "Se 77%, Y 23%"}, {"frequency_cm-1": 143, "symmetry": "Ag", "allowed_in": "Raman", "gruneisen_parameter": 0.6, "slope_cm-1_per_GPa": 1.9, "kinetic_energy_and_motion": "Se 86%"}, {"frequency_cm-1": 149, "symmetry": "B1g", "allowed_in": "Raman", "gruneisen_parameter": 0.9, "slope_cm-1_per_GPa": 3.0, "kinetic_energy_and_motion": "Se 81%, Y 19%"}, {"frequency_cm-1": 151, "symmetry": "B1u", "allowed_in": "infrared", "gruneisen_parameter": 0.3, "slope_cm-1_per_GPa": 1.1, "kinetic_energy_and_motion": "Se 68%, Y 32%; stretches Y–Se"}, {"frequency_cm-1": 157, "symmetry": "B2u", "allowed_in": "infrared", "gruneisen_parameter": 1.0, "slope_cm-1_per_GPa": 3.5, "kinetic_energy_and_motion": "Y 64%, Se 36%; stretches Y–Se"}, {"frequency_cm-1": 157, "symmetry": "Au", "allowed_in": "neither Raman nor infrared", "gruneisen_parameter": 0.8, "slope_cm-1_per_GPa": 2.8, "kinetic_energy_and_motion": "Se 69%, Y 31%"}, {"frequency_cm-1": 159, "symmetry": "Ag", "allowed_in": "Raman", "gruneisen_parameter": 0.9, "slope_cm-1_per_GPa": 3.2, "kinetic_energy_and_motion": "Se 64%, Y 36%; stretches Y–Se"}, {"frequency_cm-1": 160, "symmetry": "B2g", "allowed_in": "Raman", "gruneisen_parameter": 1.3, "slope_cm-1_per_GPa": 4.5, "kinetic_energy_and_motion": "Y 57%, Se 43%; stretches Y–Se"}, {"frequency_cm-1": 161, "symmetry": "B3u", "allowed_in": "infrared", "gruneisen_parameter": 1.8, "slope_cm-1_per_GPa": 6.5, "kinetic_energy_and_motion": "Se 61%, Y 39%; stretches Y–Se"}, {"frequency_cm-1": 162, "symmetry": "B1u", "allowed_in": "infrared", "gruneisen_parameter": 1.9, "slope_cm-1_per_GPa": 6.6, "kinetic_energy_and_motion": "Se 77%, Y 23%; stretches Y–Se"}, {"frequency_cm-1": 163, "symmetry": "B1g", "allowed_in": "Raman", "gruneisen_parameter": 1.7, "slope_cm-1_per_GPa": 6.2, "kinetic_energy_and_motion": "Se 68%, Y 32%; stretches Y–Se"}, {"frequency_cm-1": 169, "symmetry": "B3g", "allowed_in": "Raman", "gruneisen_parameter": 1.6, "slope_cm-1_per_GPa": 5.8, "kinetic_energy_and_motion": "Se 72%, Y 28%; stretches Y–Se"}, {"frequency_cm-1": 174, "symmetry": "Au", "allowed_in": "neither Raman nor infrared", "gruneisen_parameter": 0.93, "slope_cm-1_per_GPa": 3.5, "kinetic_energy_and_motion": "Se 77%, Y 23%; stretches Y–Se"}, {"frequency_cm-1": 177, "symmetry": "B2u", "allowed_in": "infrared", "gruneisen_parameter": 2.38, "slope_cm-1_per_GPa": 9.2, "kinetic_energy_and_motion": "Se 68%, Y 32%; stretches Y–Se"}, {"frequency_cm-1": 178, "symmetry": "B2g", "allowed_in": "Raman", "gruneisen_parameter": 2.33, "slope_cm-1_per_GPa": 9.0, "kinetic_energy_and_motion": "Se 72%, Y 28%; stretches Y–Se"}, {"frequency_cm-1": 179, "symmetry": "Ag", "allowed_in": "Raman", "gruneisen_parameter": 0.79, "slope_cm-1_per_GPa": 3.1, "kinetic_energy_and_motion": "Se 55%, Y 45%"}, {"frequency_cm-1": 179, "symmetry": "B2u", "allowed_in": "infrared", "gruneisen_parameter": 1.79, "slope_cm-1_per_GPa": 7.0, "kinetic_energy_and_motion": "Se 71%, Y 29%; stretches Y–Se"}, {"frequency_cm-1": 180, "symmetry": "B3u", "allowed_in": "infrared", "gruneisen_parameter": 0.81, "slope_cm-1_per_GPa": 3.2, "kinetic_energy_and_motion": "Y 66%, Se 34%; stretches Y–Se"}, {"frequency_cm-1": 180, "symmetry": "B2g", "allowed_in": "Raman", "gruneisen_parameter": 1.66, "slope_cm-1_per_GPa": 6.5, "kinetic_energy_and_motion": "Se 69%, Y 31%; stretches Y–Se"}, {"frequency_cm-1": 189, "symmetry": "B3g", "allowed_in": "Raman", "gruneisen_parameter": 1.06, "slope_cm-1_per_GPa": 4.4, "kinetic_energy_and_motion": "Y 70%, Se 30%; stretches Y–Se"}, {"frequency_cm-1": 190, "symmetry": "B1g", "allowed_in": "Raman", "gruneisen_parameter": 1.26, "slope_cm-1_per_GPa": 5.2, "kinetic_energy_and_motion": "Se 93%; stretches Y–Se"}, {"frequency_cm-1": 192, "symmetry": "B1u", "allowed_in": "infrared", "gruneisen_parameter": 1.15, "slope_cm-1_per_GPa": 4.8, "kinetic_energy_and_motion": "Se 83%, Y 17%; stretches Y–Se"}, {"frequency_cm-1": 195, "symmetry": "Ag", "allowed_in": "Raman", "gruneisen_parameter": 1.66, "slope_cm-1_per_GPa": 7.1, "kinetic_energy_and_motion": "Se 72%, Y 28%; stretches Y–Se"}, {"frequency_cm-1": 196, "symmetry": "B1u", "allowed_in": "infrared", "gruneisen_parameter": 1.25, "slope_cm-1_per_GPa": 5.3, "kinetic_energy_and_motion": "Y 60%, Se 40%; stretches Y–Se"}, {"frequency_cm-1": 207, "symmetry": "B3u", "allowed_in": "infrared", "gruneisen_parameter": 0.99, "slope_cm-1_per_GPa": 4.5, "kinetic_energy_and_motion": "Y 78%, Se 22%; stretches Y–Se"}, {"frequency_cm-1": 207, "symmetry": "B3g", "allowed_in": "Raman", "gruneisen_parameter": 0.97, "slope_cm-1_per_GPa": 4.4, "kinetic_energy_and_motion": "Y 82%, Se 18%; stretches Y–Se"}, {"frequency_cm-1": 219, "symmetry": "B2u", "allowed_in": "infrared", "gruneisen_parameter": 0.81, "slope_cm-1_per_GPa": 3.9, "kinetic_energy_and_motion": "Y 84%, Se 16%; stretches Y–Se"}, {"frequency_cm-1": 224, "symmetry": "B2g", "allowed_in": "Raman", "gruneisen_parameter": 0.81, "slope_cm-1_per_GPa": 4.0, "kinetic_energy_and_motion": "Y 87%; stretches Y–Se"}, {"frequency_cm-1": 232, "symmetry": "Au", "allowed_in": "neither Raman nor infrared", "gruneisen_parameter": 1.09, "slope_cm-1_per_GPa": 5.5, "kinetic_energy_and_motion": "Y 53%, Se 47%; stretches Y–Se"}, {"frequency_cm-1": 232, "symmetry": "B1g", "allowed_in": "Raman", "gruneisen_parameter": 0.78, "slope_cm-1_per_GPa": 4.0, "kinetic_energy_and_motion": "Y 59%, Se 41%; stretches Y–Se"}], "bulk_modulus_GPa": 46, "percent_change_of_axes_for_1_percent_of_volume": {"a": 0.4, "b": 0.33, "c": 0.28}}, "structure": {"origin_choice": 2, "cell": {"a": 8.176, "b": 11.46, "c": 24.404}, "sites": [["Y", "16g", 0.125, 0.125, 0.0409], ["Y", "16g", 0.125, 0.125, 0.3779], ["Se", "16e", 0.368, 0.125, 0.125], ["Se", "32h", 0.1178, 0.3729, 0.2063]], "relaxed_in": "r²SCAN+rVV10", "starting_structure": "a calculated one from the Materials Project"}, "ground_state": {"method": "r²SCAN+rVV10", "program": "dft", "energy_above_hull_meV_per_atom": 0, "magnetic_order": "none"}, "notes_on_the_results": {"notes": ["A separate calculation of its harmonic spectrum, by frozen waves, found no imaginary mode at its own wavevectors."]}, "run_times": {"this_property": ["r²SCAN+rVV10 relaxation in a fixed cell, 6 runs (20 atoms, 96 k-points): from 18 s (1 step) to 39 s (4 steps) on 16 vCPUs (AMD EPYC), summing to 3.0 min.", "r²SCAN+rVV10 finite-difference Γ-point phonons with their ground state, 3 runs (20 atoms, 32 k-points): 6.5 to 6.9 min each on 16 vCPUs (Intel Xeon), summing to 20 min.", "Together these used 6.2 vCPU-hours."]}}